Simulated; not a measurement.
{"formula": "BaMnAlF7", "space_group": "C2/c", "property": "dielectric response", "method": {"name": "r²SCAN+U (U = 1.7 eV on Mn) finite displacements for the vibrations and the Born charges, by forces and Berry phases, and HSE06 perturbation theory for the electronic permittivity, at 0 K, in its magnetic order", "program": "dft", "known_error": "In our tests of this method on magnetic insulators in which HSE06 gave a value, most of them with a U, the electronic permittivity was typically 5% from the measured one (12 crystals, whose mean errors reached 10%), and the static one typically 7% (15, many measured at room temperature, whose mean errors reached 21%)."}, "notes": ["Perturbation theory here doesn't take r²SCAN with spin, so the electronic permittivity is HSE06's, on the same structure.", "The indices and the reflectance, at normal incidence, hold well below the gap and above the vibrations, and the polarisability is by Clausius and Mossotti's relation. A single permittivity is a mean over directions, and the single index and the reflectance follow from the mean electronic permittivity. The principal indices are listed lowest first, and the birefringence is their spread.", "Tensors have x along a and y in the plane of a and b, and a Born tensor is that of the atom at its site's listed position, with a row for each direction of the field. An element's sites are numbered in the structure's order.", "The listed frequencies are harmonic, at Γ and transverse, with each degenerate set given once. Stability away from Γ wasn't calculated.", "The remaining notes are on the crystal's structure and ground state.", "In our tests on five chlorides and bromides, the gap in r²SCAN with a U was up to 1.5 eV too narrow. We have tested no fluoride, whose gap may be several eV too narrow.", "r²SCAN+U can choose the wrong magnetic order, or give one to a crystal that really has none."], "values": {"static_permittivity": 11.4, "electronic_permittivity": 2.23, "ionic_permittivity": 9.16, "refractive_index": 1.49, "principal_refractive_indices": [1.491, 1.493, 1.496], "birefringence": 0.005, "reflectance_below_the_gap": 0.039, "electronic_polarisability_Å3_per_formula_unit": 8.97, "static_permittivity_tensor": [[9.99, 0, 0.84], [0, 10.1, 0], [0.84, 0, 14.0]], "electronic_permittivity_tensor": [[2.22, 0, 0], [0, 2.23, 0], [0, 0, 2.24]], "born_charges_e": [{"site": "Ba", "mean": 2.67, "tensor": [[2.76, 0, 0], [-0.03, 2.69, 0.01], [0, 0.04, 2.57]]}, {"site": "Mn1", "mean": 2.36, "tensor": [[2.3, -0.02, -0.01], [0.04, 2.35, 0.11], [0.03, 0.11, 2.42]]}, {"site": "Mn2", "mean": 2.41, "tensor": [[2.22, 0, -0.08], [0, 2.43, 0], [-0.11, 0, 2.56]]}, {"site": "Al", "mean": 2.87, "tensor": [[2.8, 0.01, 0.02], [0.06, 2.88, 0.03], [0.02, -0.01, 2.93]]}, {"site": "F1", "mean": -1.1, "tensor": [[-1.32, 0.04, -0.05], [0.04, -1.05, 0.17], [-0.05, 0.18, -0.94]]}, {"site": "F2", "mean": -1.17, "tensor": [[-1.03, -0.26, 0.02], [-0.26, -1.04, 0.06], [0.03, 0.06, -1.45]]}, {"site": "F3", "mean": -1.11, "tensor": [[-0.96, -0.32, 0.04], [-0.33, -1.18, 0.17], [0.04, 0.14, -1.19]]}, {"site": "F4", "mean": -1.1, "tensor": [[-1.0, -0.14, -0.08], [-0.13, -1.22, -0.2], [-0.07, -0.21, -1.07]]}, {"site": "F5", "mean": -1.15, "tensor": [[-1.19, -0.11, 0.11], [-0.16, -1.16, 0.16], [0.12, 0.16, -1.12]]}, {"site": "F6", "mean": -1.15, "tensor": [[-1.11, 0.07, 0.03], [0.04, -1.05, 0.02], [0.01, 0.01, -1.31]]}, {"site": "F7", "mean": -1.13, "tensor": [[-1.2, 0.12, -0.06], [0.1, -1.26, -0.02], [-0.05, -0.02, -0.91]]}], "infrared_active_frequencies_cm-1": [39, 46, 67, 72, 77, 85, 98, 99, 110, 117, 121, 123, 125, 135, 142, 151, 159, 162, 171, 181, 182, 185, 193, 201, 221, 232, 235, 238, 247, 247, 265, 268, 305, 309, 322, 329, 337, 342, 357, 364, 369, 376, 384, 387, 400, 407, 408, 418, 422, 433, 437, 445, 544, 546, 573, 575, 581, 614, 621, 653], "permittivity_that_each_adds": [1.73, 0.27, 0.53, 0.07, 0.3, 0.03, 0.6, 0.58, 0.56, 0.54, 0.16, 0.01, 0.76, 0.05, 0.02, 0.56, 0.01, 0.33, 0.22, 0.09, 0.03, 0.03, 0.03, 0.07, 0.03, 0.14, 0.07, 0.2, 0.04, 0.02, 0.01, 0.02, 0.01, 0.07, 0.01, 0.05, 0.02, 0.02, 0.0, 0.01, 0.0, 0.05, 0.0, 0.0, 0.19, 0.03, 0.07, 0.0, 0.0, 0.01, 0.0, 0.01, 0.01, 0.04, 0.02, 0.11, 0.15, 0.01, 0.13, 0.0], "other_optical_frequencies_cm-1": [58, 58, 65, 66, 77, 83, 87, 99, 104, 107, 119, 124, 135, 136, 142, 156, 164, 165, 171, 179, 185, 202, 207, 226, 227, 241, 243, 244, 251, 299, 311, 316, 332, 336, 340, 343, 352, 367, 378, 381, 381, 390, 401, 403, 405, 414, 432, 436, 456, 545, 546, 572, 573, 613, 621, 642, 648], "highest_polar_longitudinal_frequency_cm-1": 691}, "structure": {"cell": {"a": 13.701, "b": 5.21, "c": 14.49, "beta": 91.62}, "sites": [["Ba", "8f", 0.19, 0.462, 0.1211], ["Mn", "4a", 0, 0, 0], ["Mn", "4e", 0, 0.9524, 0.25], ["Al", "8f", 0.1193, 0.4926, 0.8751], ["F", "8f", 0.0023, 0.3987, 0.6571], ["F", "8f", 0.063, 0.0724, 0.1293], ["F", "8f", 0.0814, 0.3333, 0.4756], ["F", "8f", 0.1187, 0.2302, 0.302], ["F", "8f", 0.1274, 0.2058, 0.9507], ["F", "8f", 0.1619, 0.2906, 0.7814], ["F", "8f", 0.2435, 0.4475, 0.4116]], "relaxed_in": "r²SCAN+U (U = 1.7 eV on Mn)", "starting_structure": "a calculated one from the Materials Project"}, "ground_state": {"method": "r²SCAN+U", "program": "dft", "energy_above_hull_meV_per_atom": 0, "magnetic_order": "ferrimagnetic"}, "notes_on_the_results": {"notes": ["Of the 9.16 that the ions add to the mean permittivity, 1.73 comes from the vibration at 39 cm⁻¹ (kinetic energy 52% F, 31% Ba and 10% Mn) and 0.76 from that at 125 cm⁻¹ (51% F and 39% Ba). The polar vibrations' mean frequency, weighted by what each adds and taken over inverse squares, is 72 cm⁻¹.", "The lowest optical vibration's kinetic energy is 52% F, 31% Ba and 10% Mn, and the highest one's 59% Al and 40% F.", "The structure's symmetry forbids piezoelectricity.", "For comparison, the crystal was relaxed again and calculated wholly in PBEsol, with a U of 3.9 eV on Mn. Its volume there is 0.4% smaller. Its gap on the k-mesh is then 4.78 eV. That gives a mean electronic permittivity of 2.42 and a static one of 13.6, with the lowest vibration at 35 cm⁻¹. That relaxation, and any run in PBEsol with phonons or Berry phases, count in this record's times, but not in its values.", "The remaining notes are on the crystal's structure and ground state.", "Its opposed Mn moments are equal, as in an antiferromagnet, and it counts as ferrimagnetic only because no symmetry relates their sites."]}, "run_times": {"this_property": ["r²SCAN+U finite-difference Γ-point phonons with their ground state (40 atoms, 24 k-points, spin-polarised): 4.0 min on one H100 GPU.", "r²SCAN+U single point with Berry-phase polarisation, 36 runs (40 atoms, 50 k-points, spin-polarised): 3.0 to 8.4 min each on 16 vCPUs, summing to 3.1 h.", "r²SCAN+U single point with Berry-phase polarisation, 25 runs (40 atoms, 50 k-points, spin-polarised): 28 to 30 s each on one H100 GPU, summing to 12 min.", "HSE06 single point (40 atoms, 9 k-points, spin-polarised): 45 s on 16 vCPUs (AMD EPYC).", "HSE06 DFPT permittivity and Born charges with their ground state (40 atoms, 9 k-points, spin-polarised): 16 min on 32 vCPUs (AMD EPYC).", "PBEsol+U single point (40 atoms, 24 k-points, spin-polarised): 27 s on 4 vCPUs (Intel Xeon 6975P-C).", "PBEsol+U single point (40 atoms, 80 k-points, spin-polarised): 4 s on one H100 GPU.", "PBEsol+U relaxation (40 atoms, 24 k-points, spin-polarised, 5 steps): 41 s on 4 vCPUs (AMD EPYC 9R45).", "PBEsol+U single point with band energies (40 atoms, 80 k-points, bands at 54 k-points, spin-polarised): 5 s on one H100 GPU.", "PBEsol+U single point with band energies (40 atoms, 80 k-points, bands at 27 k-points, spin-polarised): 2.8 min on 4 vCPUs (Intel Xeon Platinum 8488C).", "PBEsol+U DFPT Γ-point phonons, permittivity and Born charges with their ground state (40 atoms, 24 k-points, spin-polarised): 59 min on 16 vCPUs (AMD EPYC).", "Together these used 74 vCPU-hours and 16 min of an H100."]}}